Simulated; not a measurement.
{"formula": "VNiRuPt", "space_group": "Pmmm", "property": "Bader charges", "method": {"name": "r²SCAN, with Bader's analysis of the density", "program": "our DFT code", "known_error": "In our tests on over 100 crystals, our DFT code's and VASP's mean charges of an element differed by 0.01 e in the median, and by about 0.3 e at most, in perchlorates, where our DFT code's match a calculation with all the electrons."}, "notes": ["A Bader charge is not an oxidation state: in a salt it's usually smaller, and in an alloy it also counts how the atoms share the space.", "Our own script averages the atoms' charges, and gives any maximum of the density on a bond between two like atoms of a non-metal or metalloid to those atoms.", "Electrons between the atoms, as in an electride, count as an atom's unless the density has a maximum there.", "The values leave out spin–orbit coupling.", "The remaining notes are on the crystal's structure and ground state.", "The magnetic orders were compared without spin–orbit coupling, which is strong on Ru, and can change which is lowest.", "r²SCAN can give a metal moments that are too large, or that the real one lacks, and can choose the wrong order."], "values": {"mean_charges_e": {"V": 1.27, "Ni": 0.01, "Ru": -0.28, "Pt": -1.0}, "mean_basin_volumes_Å3": {"V": 9.0, "Ni": 10.8, "Ru": 15.1, "Pt": 17.6}}, "structure": {"cell": {"a": 3.569, "b": 3.732, "c": 3.942}, "sites": [["V", "1a", 0, 0, 0], ["Ni", "1g", 0, 0.5, 0.5], ["Ru", "1f", 0.5, 0.5, 0], ["Pt", "1d", 0.5, 0, 0.5]], "relaxed_in": "r²SCAN", "starting_structure": "a calculated one from the Alexandria database"}, "ground_state": {"method": "r²SCAN", "program": "our DFT code", "energy_above_hull_meV_per_atom": 18, "magnetic_order": "ferrimagnetic"}, "run_times": {"this_property": ["Our DFT code, r²SCAN single point with Bader charges (4 atoms, 4,004 k-points, spin-polarised): 59 s on 16 vCPUs (AMD EPYC)."]}}